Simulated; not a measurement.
{"formula": "NbCo4Ni", "space_group": "F-43m", "property": "electric field gradients and quadrupole couplings", "method": {"name": "r²SCAN", "program": "dft", "known_error": "In our tests on 74 crystals, none a known magnet or with a U, 83 quadrupole couplings lay typically 10% from the measured ones, but small ones can be far off, and in four salts with nearly degenerate d orbitals Fe's Mössbauer splittings were mostly 1.6 to 3 times too large."}, "notes": ["The gradients are for atoms at rest. Vzz is the tensor's principal value of largest size. A coupling is the size of eQVzz/h, for the isotope's tabulated quadrupole moment Q (Stone, IAEA, INDC(NDS)-0833, 2021).", "The gradients are those of the magnetic state, whose order, uneven filling of the orbitals or slight distortion can give a site a gradient or an asymmetry that the structure's symmetry forbids. Where it makes a site's atoms differ, the largest is given. An NQR line leaves out the hyperfine field of that order, which would split it.", "The remaining notes are on the crystal's structure and ground state.", "r²SCAN puts the magnetic metals Cr, Fe and Co too low in energy beside many of their compounds, so one that has been made can seem unstable, most of all where that element is among its competing phases.", "r²SCAN can give a metal moments that are too large, or that the real one lacks, and can choose the wrong order."], "structure": {"cell": {"a": 6.603}, "sites": [["Nb", "4a", 0, 0, 0], ["Co", "16e", 0.6249, 0.6249, 0.6249], ["Ni", "4c", 0.25, 0.25, 0.25]], "relaxed_in": "r²SCAN", "starting_structure": "a calculated one from the Alexandria database"}, "values": {"sites": {"Nb": {"Vzz_1e21_V_per_m2": 0.0}, "Co": {"Vzz_1e21_V_per_m2": -5.22, "asymmetry": 0.0, "Vzz_axis": "along ⟨111⟩", "isotope": "59Co", "quadrupole_coupling_size_MHz": 53.0, "highest_NQR_line_MHz": 11.4}, "Ni": {"Vzz_1e21_V_per_m2": 0.0}}}, "ground_state": {"method": "r²SCAN", "program": "dft", "energy_above_hull_meV_per_atom": 80, "magnetic_order": "ferrimagnetic"}, "notes_on_the_results": {"notes": ["Among the atoms of Co, Vzz lies along 4 different directions.", "By Löwdin's projections, Co's d orbitals hold 7.75 electrons, and dxy + dx²−y² − (dxz + dyz)/2 − dz² is −0.02, with z along the axis of Vzz. These counts move charge from anions to cations, so they compare only between sites with like neighbours, and to about 0.03 electron. A positive imbalance makes Vzz more positive, but uneven p orbitals, which aren't counted, often outweigh it."]}, "run_times": {"this_property": ["r²SCAN single point with electric field gradients (6 atoms, 5,488 k-points, spin-polarised): 82 s on 16 vCPUs (Intel Xeon).", "r²SCAN single point with electric field gradients (6 atoms, 14×14×14 k-mesh, spin-polarised): 2.8 min on 4 vCPUs (Intel Xeon).", "r²SCAN single point (6 atoms, 12×12×12 k-mesh, spin-polarised): 57 s on 4 vCPUs (Intel Xeon).", "Together these used 37 vCPU-minutes."]}}